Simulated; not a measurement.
{"formula": "Ba2La2Cu2Ti2O11", "space_group": "P4/mmm", "property": "Bader charges", "method": {"name": "r²SCAN+U (U = 3 eV on Cu and 1.4 eV on Ti), with Bader's analysis of the density", "program": "our DFT code", "known_error": "In our tests on over 100 crystals, our DFT code's and VASP's mean charges of an element differed by 0.01 e in the median, and by about 0.3 e at most, in perchlorates, where our DFT code's match a calculation with all the electrons."}, "notes": ["Sites are numbered by element in the order of the structure's list, and are given only where an element's atoms differ by 0.05 e or more.", "A Bader charge is not an oxidation state: in a salt it's usually smaller, and in an alloy it also counts how the atoms share the space.", "Our own script averages the atoms' charges, and gives any maximum of the density on a bond between two like atoms of a non-metal or metalloid to those atoms.", "The remaining notes are on the crystal's structure and ground state.", "In our tests on ten oxides and oxychlorides of divalent Cu, the gap in r²SCAN with a U missed measured ones by 0.4 eV on average, and was from 1.0 too narrow to 0.4 too wide.", "r²SCAN+U can choose the wrong magnetic order, or give one to a crystal that really has none."], "values": {"mean_charges_e": {"Ba": 1.59, "La": 2.15, "Cu": 1.1, "Ti": 2.36, "O": -1.31}, "charges_of_unlike_sites_e": {"La1": 2.18, "La2": 2.12, "O1": -1.35, "O2": -1.3, "O3": -1.33, "O4": -1.28}, "mean_basin_volumes_Å3": {"Ba": 21.7, "La": 17.2, "Cu": 10.1, "Ti": 6.7, "O": 12.3}}, "structure": {"cell": {"a": 3.934, "c": 15.902}, "sites": [["Ba", "2g", 0, 0, 0.2662], ["La", "1a", 0, 0, 0], ["La", "1b", 0, 0, 0.5], ["Cu", "2h", 0.5, 0.5, 0.3883], ["Ti", "2h", 0.5, 0.5, 0.1272], ["O", "1c", 0.5, 0.5, 0], ["O", "2h", 0.5, 0.5, 0.2429], ["O", "4i", 0, 0.5, 0.115], ["O", "4i", 0, 0.5, 0.4008]], "relaxed_in": "r²SCAN+U (U = 3 eV on Cu and 1.4 eV on Ti)", "starting_structure": "a calculated one from the Materials Project"}, "ground_state": {"method": "r²SCAN+U", "program": "our DFT code", "energy_above_hull_meV_per_atom": 0, "magnetic_order": "antiferromagnetic"}, "run_times": {"this_property": ["Our DFT code, r²SCAN+U single point with Bader charges (38 atoms, 100 k-points, spin-polarised): 74 s on 16 vCPUs (AMD EPYC)."]}}